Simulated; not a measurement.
{"formula": "MgCo5MnO12", "space_group": "P1", "property": "band gap and magnetic moments under pressure", "method": {"name": "r²SCAN+U+rVV10 (U = 2.3 eV on Co and 1.7 eV on Mn), from cells of slightly less and more volume with the shape and atoms relaxed, at 0 K", "program": "dft", "known_error": "In our tests of r²SCAN on nine mostly stiff crystals without moments, the gap's dE/d ln V was on average 1.0 eV from the measured one and its dE/dP 7 meV per GPa, though a soft crystal's error per GPa can be many times that, and those tests say nothing of a magnet's slopes."}, "notes": ["Its molecules, chains or layers are only weakly bound to one another, so the modulus, and any slope per GPa, is rough.", "The remaining notes are on the crystal's structure and ground state.", "In our tests on oxides, the gap in r²SCAN with a U missed measured ones by 0.5 eV on average, and was about as often too wide as too narrow.", "r²SCAN+U+rVV10 can choose the wrong magnetic order, or give one to a crystal that really has none."], "caution": "The crystal's structure or ground state is in some doubt; see the notes after the results.", "structure": {"cell": {"a": 4.849, "b": 4.844, "c": 9.372, "alpha": 84.97, "beta": 79.88, "gamma": 59.94}, "sites": [["Mg", "1a", -0.0035, -0.0007, 0.008], ["Co", "1a", 0.0934, 0.9984, 0.7277], ["Co", "1a", 0.4202, 0.332, 0.746], ["Co", "1a", 0.5801, 0.9959, 0.2693], ["Co", "1a", 0.7536, 0.6653, 0.7476], ["Co", "1a", 0.9135, 0.3313, 0.2721], ["Mn", "1a", 0.2481, 0.66, 0.2742], ["O", "1a", 0.0546, 0.3141, 0.8503], ["O", "1a", 0.1252, 0.6538, 0.6416], ["O", "1a", 0.2079, 0.3285, 0.3724], ["O", "1a", 0.2707, -0.001, 0.1594], ["O", "1a", 0.3667, 0.6806, 0.8509], ["O", "1a", 0.464, 1.0022, 0.6424], ["O", "1a", 0.5521, 0.6585, 0.3719], ["O", "1a", 0.6292, 0.3232, 0.1599], ["O", "1a", 0.7335, 1.0009, 0.8504], ["O", "1a", 0.7788, 0.3391, 0.6431], ["O", "1a", 0.8787, 0.0003, 0.3726], ["O", "1a", 0.9547, 0.6695, 0.1598]], "relaxed_in": "r²SCAN+U+rVV10 (U = 2.3 eV on Co and 1.7 eV on Mn)", "starting_structure": "a calculated one from the Materials Project"}, "values": {"gap_slope_with_pressure_meV_per_GPa": -26.1, "gap_slope_with_log_volume_eV": 1.87, "least_direct_gap_slope_with_log_volume_eV": null, "log_moment_slope_with_log_volume": 0.53, "hydrostatic_bulk_modulus_GPa": 71.8}, "ground_state": {"method": "r²SCAN+U+rVV10", "program": "dft", "energy_above_hull_meV_per_atom": 133, "band_gap_eV": 1.52, "magnetic_order": "antiferromagnetic", "kind_of_order_is_decided_in_this_method": false}, "notes_on_the_results": {"notes": ["With 2% less and more volume (steps of 0.02 in ln V), and the shape and atoms relaxed, in the same magnetic order, the pressure changes by +1.66 and −1.21 GPa, which is a bulk modulus of 71.8 GPa. Each 1% of volume changes a by 0.10%, b by 0.10% and c by 0.78%, and the angles too.", "The r²SCAN+U+rVV10 gap changes by −40 meV when squeezed and by +35 meV when stretched, so dE/d ln V is 1.87 eV and dE/dP is −26.1 meV per GPa.", "The least direct gap is given no slope, since the cell folds the bands of a smaller one.", "The integral of the spin density's size, which is 0.41 μB per atom, changes by −1.10% when squeezed and by +1.03% when stretched, so d ln m/d ln V is 0.53.", "The remaining notes are on the crystal's structure and ground state.", "The magnetic order is undecided, since the lowest states are too close to rank with confidence.", "The gap depends on the order: in r²SCAN+U+rVV10 and on the same k-points, another state, with a net moment of 2.0 μB per formula unit, has a gap that is 0.10 eV narrower."]}, "run_times": {"this_property": ["r²SCAN+U+rVV10 relaxation in a fixed cell, 9 runs (38 atoms, 112 k-points, spin-polarised): from 2.2 min (1 step) to 6.0 min (7 steps) on 16 vCPUs (AMD EPYC), summing to 39 min.", "r²SCAN+U+rVV10 single point with band energies, 3 runs (38 atoms, 112 k-points, bands at 78 k-points, spin-polarised): 2.0 to 3.0 min each on 16 vCPUs (AMD EPYC), summing to 7.0 min.", "Together these used 12 vCPU-hours."]}}